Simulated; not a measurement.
{"formula": "Ca2SnP", "space_group": "Cmcm", "property": "band gap", "method": {"name": "HSE06, without phonons or spin–orbit coupling, but for the values that name the coupling", "program": "dft", "known_error": "In our tests HSE06 closed several narrow gaps, of up to 0.3 eV, and an optical one of 0.75 eV. A zero can also be false where the real crystal has a lower symmetry."}, "values": {"band_gap_eV": 0.0, "band_gap_with_spin_orbit_eV": 0.0}, "structure": {"cell": {"a": 4.093, "b": 20.269, "c": 5.408}, "sites": [["Ca", "4c", 0, 0.0933, 0.25], ["Ca", "4c", 0, 0.2856, 0.25], ["Sn", "4c", 0, 0.4558, 0.25], ["P", "4c", 0, 0.6866, 0.25]], "relaxed_in": "r²SCAN+rVV10", "starting_structure": "a calculated one from the Open Quantum Materials Database"}, "ground_state": {"method": "r²SCAN+rVV10", "program": "dft", "energy_above_hull_meV_per_atom": 110, "band_gap_eV": 0.0, "band_gap_with_spin_orbit_eV": 0.0, "magnetic_order": "none"}, "notes_on_the_results": {"notes": ["When HSE06 is made self-consistent with spin–orbit coupling, there is still no gap."]}, "run_times": {"this_property": ["HSE06 single point with band energies (8 atoms, 100 k-points, bands at 6 k-points): 19 s on 16 vCPUs (AMD EPYC).", "r²SCAN+SOC single point with band energies (8 atoms, 120 k-points, with a search for the band edges over many further k-points): 15 s on 16 vCPUs (AMD EPYC).", "HSE06+SOC single point with band energies (8 atoms, 100 k-points, bands at 3 k-points): 2.3 min on 16 vCPUs (AMD EPYC).", "r²SCAN single point, 2 runs (8 atoms): 6 s (48 k-points) and 17 s (400 k-points) on 4 vCPUs (AMD EPYC).", "r²SCAN single point with band energies (8 atoms, 200 k-points, bands at 186 k-points): 12 s on 16 vCPUs (AMD EPYC).", "Together these used 51 vCPU-minutes."]}}